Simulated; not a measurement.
{"formula": "Sc2Hf5Zr5", "space_group": "C2/m", "property": "plasma frequency and Fermi velocity", "method": {"name": "r²SCAN", "program": "The DFT code and BoltzTraP2 26.3.1", "known_error": "In our tests on 28 metals, its plasma frequencies missed the measured ones by 13% in the median and were mostly too high, most of all in the magnets Fe and FeSn, at 1.7 and 2.6 times the measured."}, "notes": ["BoltzTraP2 interpolated the bands from 14080 irreducible k-points. The sums over the Fermi surface are at 300 K, without spin–orbit coupling. The plasma frequency is Drude's, unscreened. All electrons are taken to have one mean free path λ, which isn't calculated. Correlations that make electrons heavier are left out."], "structure": {"cell": {"a": 13.644, "b": 4.495, "c": 10.105, "beta": 116.82}, "sites": [["Sc", "4i", 0.0837, 0, 0.7495], ["Hf", "2a", 0, 0, 0], ["Hf", "4i", 0.17, 0, 0.501], ["Hf", "4i", 0.2473, 0, 0.2527], ["Zr", "2d", 0, 0.5, 0.5], ["Zr", "4i", 0.3337, 0, 0.9968], ["Zr", "4i", 0.4149, 0, 0.7498]], "relaxed_in": "r²SCAN", "starting_structure": "a calculated one from the Alexandria database"}, "values": {"plasma_frequency_eV": 3.62, "rms_fermi_velocity_1e5_m_per_s": 2.84, "resistivity_times_mean_free_path_1e-16_ohm_m2": 11.9, "lowest_plasma_frequency_eV": 3.33, "highest_plasma_frequency_eV": 4.02, "resistivity_times_mean_free_path_along_best_axis_1e-16_ohm_m2": 10.5, "resistivity_times_mean_free_path_along_worst_axis_1e-16_ohm_m2": 13.8}, "ground_state": {"method": "r²SCAN", "program": "dft", "energy_above_hull_meV_per_atom": 97, "magnetic_order": "none"}, "notes_on_the_results": {"notes": ["The plasma frequency is 4.02 eV at 9° from a, 3.47 along b and 3.33 at 9° from the normal to the ab plane, with a root mean square of 3.62. On their own k-mesh, these sums have 1.43 states per eV and atom at the Fermi level.", "The resistivity times λ is 10.5 × 10⁻¹⁶ Ω m² at 15° from a, 11.9 along b and 13.8 at 15° from the normal to the ab plane, with a harmonic mean of 11.9."]}, "run_times": {"this_property": ["r²SCAN single point with band energies, 25 runs (12 atoms, 144 k-points): from 20 s (bands at 85 k-points) to 2.4 min (bands at 1,280 k-points) on 16 vCPUs, summing to 29 min.", "BoltzTraP2, band interpolation and Boltzmann transport, 4 runs (12 atoms, 15 bands): from 5 s (85 irreducible k-points) to 19 s (1,667 irreducible k-points) on 4 vCPUs (AMD EPYC), summing to 35 s.", "BoltzTraP2, band interpolation and Boltzmann transport, 2 runs (12 atoms, 15 bands): 66 s (4,591 irreducible k-points) and 11 min (14,080 irreducible k-points) on 32 vCPUs.", "Together these used 14 vCPU-hours."]}}